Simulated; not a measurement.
{"formula": "La4NiGa3", "space_group": "Pmm2", "property": "Bader charges", "method": {"name": "r²SCAN, with Bader's analysis of the density", "program": "our DFT code", "known_error": "In our tests on over 100 crystals, our DFT code's and VASP's mean charges of an element differed by 0.01 e in the median, and by about 0.3 e at most, in perchlorates, where our DFT code's match a calculation with all the electrons."}, "notes": ["Sites are numbered by element in the order of the structure's list, and are given only where an element's atoms differ by 0.05 e or more.", "A Bader charge is not an oxidation state: in a salt it's usually smaller, and in an alloy it also counts how the atoms share the space.", "Our own script averages the atoms' charges, and gives any maximum of the density on a bond between two like atoms of a non-metal or metalloid to those atoms.", "Electrons between the atoms, as in an electride, count as an atom's unless the density has a maximum there."], "structure": {"cell": {"a": 4.316, "b": 4.599, "c": 10.657}, "sites": [["La", "1a", 0, 0, 0], ["La", "1b", 0, 0.5, 0.4509], ["La", "1c", 0.5, 0, 0.6876], ["La", "1d", 0.5, 0.5, 0.1871], ["Ni", "1a", 0, 0, 0.2681], ["Ga", "1b", 0, 0.5, 0.7618], ["Ga", "1c", 0.5, 0, 0.3818], ["Ga", "1d", 0.5, 0.5, 0.901]], "relaxed_in": "r²SCAN", "starting_structure": "a calculated one from the Alexandria database"}, "values": {"mean_charges_e": {"La": 1.16, "Ni": -1.18, "Ga": -1.16}, "charges_of_unlike_sites_e": {"La1": 1.14, "La2": 1.19, "La3": 1.26, "La4": 1.07, "Ga1": -1.17, "Ga2": -1.11, "Ga3": -1.2}, "mean_basin_volumes_Å3": {"La": 26.5, "Ni": 22.3, "Ga": 27.8}}, "ground_state": {"method": "r²SCAN", "program": "our DFT code", "energy_above_hull_meV_per_atom": 40, "magnetic_order": "none"}, "run_times": {"this_property": ["Our DFT code, r²SCAN single point with Bader charges (8 atoms, 432 k-points): 72 s on 4 vCPUs (AMD EPYC)."]}}